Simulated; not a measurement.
{"material": "amorphous Be₀.₆Tb₀.₄O₁.₂ on GaN", "family": "amorphous insulators on GaN and silicon carbide", "design": {"channel": "GaN", "host": "Be", "guest": "Tb", "share": 0.4, "nitrogen": 0}, "what": "one cell of amorphous Be₀.₆Tb₀.₄O₁.₂", "formula": "Be33Tb22O66", "method": "Quenched from the melt with the learned potential PET-MAD, which also gave the vibrations, and relaxed with its cell in r²SCAN (our DFT code). The gap with vibrations is from one snapshot, so its difference from the gap at rest is noisy. A gap is at Γ. It passes over one filled level for every 20 anions, and up to as many empty ones that are spread over fewer than ten atoms. The optical permittivity is from r²SCAN in VASP.", "check_against_measurements": {"summary": "Barriers for holes were compared with 18 photoemission values from three groups, mostly of simple oxides on GaN. A change of insulator within one group's values was 0.63 eV off, against 1.03 eV for predicting no change, but among the metal oxides alone it was hardly better than predicting no change. Barriers for electrons failed the same check (1.6 eV off, no better than no change), and oxynitrides, the interface's own dipole and the other properties are unchecked.", "properties": {"barrier for holes": {"bar": "missed, with an error in a change of 0.63 eV, where 0.5 was allowed and predicting no change gives 1.03", "least_change_taken_as_resolved": "0.65 eV"}}, "failed": {"barrier for electrons": "an error in a change of 1.63 eV, against a bar of 0.50 and 1.60 for predicting no change"}}, "known_limit": "Against 12 measured cases on GaN and SiC, ten of this method's conduction edges were within about 0.8 eV, as often high as low. MgO's was about 3 eV too low, and that of an oxide of Al and Ti 1.5 eV too high. So a change in the barrier for electrons between insulators was no better than predicting none. Where our DFT code holds a lanthanide's 4f shell in the core, it uses pslibrary's PAW files with an added f projector. That projector was set by agreement with VASP, so a repeat in VASP isn't wholly independent.", "caveats": ["The learned potential treated Tb as Y. DFT has Tb with its 4f shell in the core, so the edges leave out any 4f levels.", "By our own rule, a cell is partly crystallised if its cations' strongest Bragg peak is over half a perfect crystal's. Glassy ones have 0.15 to 0.4 of it, and some lie between.", "The hybrid's gaps of these glasses can miss those of real films by about 2 eV either way. Silica's is 9.9 eV against a measured 8.9 (Afanas'ev and Stesmans, 2000), and MgO's barriers on GaN are 2.3 eV for holes and 0.1 for electrons, against a measured 1.2 and 2.8 (Supardan and colleagues, 2019)."], "quench_ps": 14.7, "partly_crystallised": false, "density_g_cm3": 5.828, "optical_permittivity_zz": 3.346, "gap_ev": {"r2scan": 4.237, "hse06": 5.304, "dielectric_dependent_pbe0": 6.51, "dielectric_dependent_pbe0_with_vibrations": 6.27}, "cations": {"Be": {"anions_around": 3.697, "median_bond_angstrom": 1.611}, "Tb": {"anions_around": 6.727, "median_bond_angstrom": 2.325}}, "largest_force_left_ev_angstrom": 0.038, "structure_from_learned_potential": {"lattice_angstrom": [[11.157, 0.0, 0.0], [0.0, 11.157, 0.0], [0.0, 0.0, 11.157]], "sites_fractional": [["O", 0.101, 0.148, 0.3412], ["Tb", 0.9491, 0.4838, 0.0009], ["O", 0.416, 0.2907, 0.555], ["Tb", 0.4924, 0.452, 0.7686], ["Tb", 0.1329, 0.5161, 0.7453], ["Be", 0.9659, 0.9996, 0.9778], ["Be", 0.7049, 0.5271, 0.968], ["O", 0.5903, 0.2098, 0.4257], ["O", 0.1955, 0.658, 0.6181], ["O", 0.1577, 0.4334, 0.9883], ["Be", 0.6739, 0.665, 0.3021], ["Be", 0.0027, 0.231, 0.8662], ["Tb", 0.1863, 0.5368, 0.4539], ["Tb", 0.494, 0.5981, 0.1066], ["O", 0.7108, 0.0552, 0.5743], ["O", 0.6341, 0.7481, 0.1977], ["Be", 0.4693, 0.8849, 0.5525], ["O", 0.74, 0.1859, 0.9554], ["Be", 0.6954, 0.23, 0.3101], ["Tb", 0.1014, 0.789, 0.9678], ["O", 0.687, 0.4941, 0.1154], ["Be", 0.8627, 0.1755, 0.0298], ["Be", 0.6155, 0.3955, 0.1824], ["Tb", 0.2397, 0.8534, 0.4403], ["Be", 0.7137, 0.1692, 0.4932], ["O", 0.4479, 0.7669, 0.9493], ["Be", 0.8562, 0.6007, 0.4538], ["Tb", 0.5273, 0.408, 0.432], ["O", 0.3607, 0.9774, 0.0526], ["O", 0.3737, 0.5322, 0.4109], ["Tb", 0.3142, 0.746, 0.7477], ["O", 0.2349, 0.0706, 0.4984], ["Be", 0.5936, 0.0238, 0.6479], ["O", 0.113, 0.9766, 0.0607], ["O", 0.9192, 0.4752, 0.2014], ["O", 0.7927, 0.2663, 0.5638], ["O", 0.9848, 0.5601, 0.4185], ["Be", 0.2459, 0.9343, 0.1349], ["O", 0.2508, 0.8819, 0.8765], ["O", 0.2491, 0.796, 0.1023], ["O", 0.1352, 0.3987, 0.2997], ["O", 0.6488, 0.161, 0.1935], ["Be", 0.3339, 0.0299, 0.6181], ["Be", 0.6149, 0.1758, 0.8698], ["Be", 0.9146, 0.8931, 0.5004], ["Be", 0.3343, 0.8414, 0.994], ["O", 0.9016, 0.8413, 0.2016], ["Tb", 0.4536, 0.0903, 0.1925], ["O", 0.7953, 0.6126, 0.3246], ["O", 0.1345, 0.4065, 0.5862], ["O", 0.4794, 0.4056, 0.1824], ["O", 0.295, 0.5694, 0.1209], ["Be", 0.0737, 0.2822, 0.3484], ["O", 0.9234, 0.8646, 0.9237], ["Be", 0.2411, 0.1106, 0.3454], ["Be", 0.2761, 0.6958, 0.2015], ["Tb", 0.7755, 0.802, 0.0483], ["O", 0.6035, 0.87, 0.6112], ["O", 0.0641, 0.6307, 0.0726], ["O", 0.4892, 0.659, 0.7339], ["O", 0.8696, 0.8899, 0.6379], ["O", 0.8108, 0.6297, 0.9746], ["O", 0.2406, 0.9749, 0.2724], ["Be", 0.7817, 0.483, 0.2353], ["Be", 0.9822, 0.4385, 0.3263], ["O", 0.7918, 0.8763, 0.4332], ["O", 0.5258, 0.1333, 0.9994], ["O", 0.9342, 0.2854, 0.9921], ["O", 0.9525, 0.322, 0.3909], ["O", 0.6662, 0.7868, 0.8595], ["O", 0.5708, 0.5661, 0.9258], ["Tb", 0.8087, 0.4291, 0.6765], ["O", 0.8979, 0.0627, 0.0945], ["O", 0.4394, 0.7698, 0.471], ["O", 0.04, 0.9264, 0.441], ["Be", 0.6589, 0.1172, 0.0594], ["Be", 0.1941, 0.5677, 0.0158], ["O", 0.6956, 0.3744, 0.2959], ["O", 0.8931, 0.2748, 0.7794], ["Be", 0.2305, 0.3443, 0.9014], ["O", 0.3262, 0.2033, 0.28], ["O", 0.6676, 0.9689, 0.0634], ["O", 0.9992, 0.0838, 0.8704], ["O", 0.5329, 0.2866, 0.8507], ["Tb", 0.845, 0.7362, 0.7716], ["Be", 0.8958, 0.2248, 0.4682], ["Be", 0.4396, 0.6558, 0.38], ["O", 0.6112, 0.4697, 0.6113], ["Tb", 0.8692, 0.0995, 0.6926], ["Be", 0.7333, 0.9162, 0.5569], ["Be", 0.4489, 0.2371, 0.9465], ["Be", 0.5508, 0.6946, 0.864], ["O", 0.3004, 0.0962, 0.7367], ["O", 0.5355, 0.944, 0.2901], ["O", 0.4131, 0.7226, 0.2497], ["Tb", 0.6013, 0.6721, 0.5704], ["Be", 0.0857, 0.0698, 0.4769], ["O", 0.3356, 0.8898, 0.6179], ["O", 0.1789, 0.7029, 0.3165], ["Be", 0.5179, 0.8154, 0.2518], ["O", 0.7579, 0.426, 0.8793], ["O", 0.5792, 0.609, 0.3826], ["Tb", 0.7291, 0.9796, 0.2748], ["Tb", 0.2428, 0.2592, 0.6442], ["O", 0.3181, 0.2558, 0.9873], ["Be", 0.4854, 0.1783, 0.5136], ["Tb", 0.9884, 0.6695, 0.2495], ["O", 0.6148, 0.0647, 0.7828], ["O", 0.949, 0.5645, 0.7835], ["Tb", 0.2811, 0.3693, 0.1658], ["Tb", 0.5424, 0.9436, 0.9173], ["O", 0.799, 0.1441, 0.3712], ["O", 0.9892, 0.1367, 0.5494], ["Be", 0.8135, 0.3006, 0.897], ["Tb", 0.0245, 0.9991, 0.2352], ["Tb", 0.2132, 0.083, 0.9043], ["O", 0.2079, 0.6415, 0.8861], ["O", 0.1349, 0.263, 0.8307], ["O", 0.4722, 0.0502, 0.5677], ["O", 0.3033, 0.4076, 0.7868], ["O", 0.8018, 0.6251, 0.5818]]}, "structure_after_r2scan": {"lattice_angstrom": [[11.239, 0.021, -0.094], [0.021, 11.369, -0.148], [-0.094, -0.148, 10.818]], "sites_fractional": [["O", 0.0992, 0.1542, 0.3506], ["Tb", 0.9503, 0.4805, 0.9982], ["O", 0.4282, 0.3108, 0.5689], ["Tb", 0.4917, 0.4414, 0.7555], ["Tb", 0.1374, 0.5094, 0.7502], ["Be", 0.9646, 0.9971, 0.9767], ["Be", 0.7058, 0.5305, 0.9684], ["O", 0.5901, 0.2152, 0.4225], ["O", 0.1891, 0.6543, 0.6225], ["O", 0.1576, 0.4339, 0.9859], ["Be", 0.6728, 0.6657, 0.2996], ["Be", 0.0037, 0.2272, 0.8688], ["Tb", 0.1884, 0.5402, 0.4528], ["Tb", 0.4929, 0.596, 0.1084], ["O", 0.7074, 0.047, 0.5507], ["O", 0.6329, 0.7536, 0.1994], ["Be", 0.4662, 0.856, 0.5559], ["O", 0.7387, 0.187, 0.9562], ["Be", 0.6983, 0.2326, 0.3028], ["Tb", 0.0998, 0.7865, 0.9676], ["O", 0.6873, 0.5019, 0.1179], ["Be", 0.8613, 0.1727, 0.0326], ["Be", 0.6206, 0.3989, 0.1755], ["Tb", 0.2377, 0.8623, 0.438], ["Be", 0.7123, 0.1679, 0.4867], ["O", 0.4468, 0.7738, 0.9405], ["Be", 0.8592, 0.6039, 0.458], ["Tb", 0.5289, 0.4085, 0.4187], ["O", 0.3515, 0.9825, 0.0517], ["O", 0.3688, 0.5219, 0.3827], ["Tb", 0.3151, 0.7429, 0.7451], ["O", 0.2335, 0.0771, 0.5101], ["Be", 0.5936, 0.0287, 0.6313], ["O", 0.1073, 0.9746, 0.0636], ["O", 0.9179, 0.4769, 0.2039], ["O", 0.7862, 0.2573, 0.5704], ["O", 0.9864, 0.5631, 0.4244], ["Be", 0.2406, 0.938, 0.1363], ["O", 0.2428, 0.8796, 0.8715], ["O", 0.2505, 0.8011, 0.1028], ["O", 0.1271, 0.3977, 0.3019], ["O", 0.6431, 0.1576, 0.191], ["Be", 0.3488, 0.0356, 0.6258], ["Be", 0.616, 0.1761, 0.8658], ["Be", 0.9169, 0.8942, 0.5029], ["Be", 0.3332, 0.8471, 0.9908], ["O", 0.9062, 0.8402, 0.1989], ["Tb", 0.449, 0.0957, 0.1927], ["O", 0.7928, 0.6137, 0.3286], ["O", 0.1493, 0.4017, 0.5807], ["O", 0.4856, 0.4044, 0.1796], ["O", 0.2955, 0.5723, 0.1222], ["Be", 0.071, 0.2865, 0.3613], ["O", 0.9216, 0.8649, 0.9208], ["Be", 0.2382, 0.1176, 0.353], ["Be", 0.2757, 0.7, 0.2004], ["Tb", 0.774, 0.8041, 0.047], ["O", 0.5988, 0.8705, 0.5997], ["O", 0.0667, 0.6284, 0.0728], ["O", 0.4868, 0.6495, 0.7282], ["O", 0.8645, 0.8912, 0.6397], ["O", 0.8119, 0.6308, 0.9737], ["O", 0.2381, 0.9833, 0.2767], ["Be", 0.7828, 0.4858, 0.2366], ["Be", 0.9813, 0.439, 0.3313], ["O", 0.7986, 0.8699, 0.4264], ["O", 0.5239, 0.1268, 0.9875], ["O", 0.9331, 0.2815, 0.001], ["O", 0.9503, 0.3283, 0.4061], ["O", 0.6652, 0.78, 0.8466], ["O", 0.5723, 0.5681, 0.9241], ["Tb", 0.8137, 0.4255, 0.6764], ["O", 0.8915, 0.0589, 0.094], ["O", 0.4259, 0.7439, 0.4849], ["O", 0.0425, 0.9294, 0.4477], ["Be", 0.6553, 0.1126, 0.0543], ["Be", 0.1942, 0.5673, 0.016], ["O", 0.7012, 0.3726, 0.29], ["O", 0.8965, 0.2756, 0.7825], ["Be", 0.232, 0.3385, 0.9061], ["O", 0.3246, 0.2089, 0.2914], ["O", 0.663, 0.9674, 0.0558], ["O", 0.9958, 0.0831, 0.8711], ["O", 0.5335, 0.285, 0.8495], ["Tb", 0.8481, 0.731, 0.7713], ["Be", 0.8937, 0.2238, 0.4728], ["Be", 0.4343, 0.6484, 0.3746], ["O", 0.6211, 0.4707, 0.6031], ["Tb", 0.8544, 0.0979, 0.6992], ["Be", 0.7351, 0.9107, 0.551], ["Be", 0.4461, 0.2325, 0.9408], ["Be", 0.5498, 0.6909, 0.8592], ["O", 0.3193, 0.0975, 0.7524], ["O", 0.5269, 0.9455, 0.2911], ["O", 0.4115, 0.7283, 0.2513], ["Tb", 0.607, 0.6653, 0.5721], ["Be", 0.0843, 0.0749, 0.4867], ["O", 0.3487, 0.8973, 0.6192], ["O", 0.1785, 0.7075, 0.3172], ["Be", 0.515, 0.8181, 0.2486], ["O", 0.76, 0.4242, 0.8832], ["O", 0.5747, 0.607, 0.373], ["Tb", 0.7195, 0.9814, 0.2789], ["Tb", 0.2515, 0.255, 0.647], ["O", 0.3203, 0.2548, 0.9962], ["Be", 0.4915, 0.196, 0.5216], ["Tb", 0.987, 0.6709, 0.2509], ["O", 0.6336, 0.0676, 0.7715], ["O", 0.9527, 0.555, 0.7865], ["Tb", 0.2836, 0.3765, 0.1759], ["Tb", 0.544, 0.9429, 0.8964], ["O", 0.8012, 0.1495, 0.3643], ["O", 0.9809, 0.1342, 0.5548], ["Be", 0.8146, 0.2995, 0.9017], ["Tb", 0.0171, 0.0037, 0.2402], ["Tb", 0.2115, 0.0795, 0.9093], ["O", 0.2132, 0.6403, 0.8877], ["O", 0.1364, 0.256, 0.8327], ["O", 0.4736, 0.0751, 0.5733], ["O", 0.3056, 0.3994, 0.7942], ["O", 0.8058, 0.6272, 0.5879]]}, "run_times": ["r²SCAN and HSE06 on the channel's crystal in our DFT code (4 atoms): 11 s on 16 vCPUs (Intel Xeon).", "melt, quench and vibrations of the glass with PET-MAD, 6 runs (121 atoms): 1,075 to 2,117 s each on 4 vCPUs (Intel Xeon).", "r²SCAN relaxation of the glass in our DFT code, 6 runs (121 atoms): 95 to 369 s each on 16 vCPUs (AMD EPYC, Intel Xeon).", "levels of the glass in our DFT code, once with HSE06 and twice with dielectric-dependent PBE0, 6 runs (121 atoms): 212 to 403 s each on 16 vCPUs (AMD EPYC, Intel Xeon).", "melt and quench of the insulator on the channel with PET-MAD, 10 runs (298 atoms): 808 to 1,877 s each on 16 vCPUs (AMD EPYC, Intel Xeon).", "r²SCAN relaxation of the stack in our DFT code, 10 runs (388 atoms): 282 to 616 s each on 16 vCPUs (AMD EPYC, Intel Xeon)."]}